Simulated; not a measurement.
{"formula": "CaAu5Ge2", "space_group": "Immm", "property": "Mössbauer parameters", "of": {"nucleus": "197Au"}, "method": {"name": "r²SCAN", "program": "dft", "known_error": "Those of linear gold(I) were 11 to 38% too small, and those of square-planar gold(III) up to 1.9 mm/s off, most of all where the measured one is near zero."}, "notes": ["Spin–orbit coupling is left out, which can move the gradients at and beside Au. In our tests it moved some heavy elements' by next to nothing, and Bi's in Bi₂Se₃ by over half."], "structure": {"cell": {"a": 4.275, "b": 7.26, "c": 10.308}, "sites": [["Ca", "2a", 0, 0, 0], ["Au", "2d", 0.5, 0, 0.5], ["Au", "8l", 0, 0.2012, 0.3628], ["Ge", "4j", 0.5, 0, 0.2514]], "relaxed_in": "r²SCAN", "starting_structure": "a calculated one from the Alexandria database"}, "values": {"sites": {"Au1": {"isomer_shift_mm_per_s": null, "quadrupole_splitting_mm_per_s": 1.93, "Vzz_1e21_V_per_m2": 17.0, "asymmetry": 0.66, "Vzz_axis": "along b"}, "Au2": {"isomer_shift_mm_per_s": null, "quadrupole_splitting_mm_per_s": -1.21, "Vzz_1e21_V_per_m2": -11.3, "asymmetry": 0.27, "Vzz_axis": "at 16° to its shortest bond (to Ge)"}}}, "ground_state": {"method": "r²SCAN", "program": "dft", "energy_above_hull_meV_per_atom": 66, "magnetic_order": "none"}, "notes_on_the_results": {"notes": ["The parameters are for atoms at rest. Velocities are for the γ ray of 77.3 keV. The splitting has the sign of eQVzz, for the ground level's tabulated quadrupole moment Q of +547 mb (Stone, IAEA, INDC(NDS)-0833, 2021). A site's number counts its element's sites in the structure's order.", "At Au1 the isomer shift comes out as +0.95 mm/s.", "At Au2 the isomer shift comes out as +2.08 mm/s.", "By Löwdin's projections in the DFT code, Au1's d orbitals hold 9.68 electrons, and dxy + dx²−y² − (dxz + dyz)/2 − dz² is −0.09, with z along the axis of Vzz; Au2's d orbitals hold 9.67 electrons, and dxy + dx²−y² − (dxz + dyz)/2 − dz² is +0.07, with z along the axis of Vzz. These counts move charge from anions to cations, so they compare only between sites with like neighbours, and to about 0.03 electron. A positive imbalance makes Vzz more positive, but uneven p orbitals, which aren't counted, often outweigh it.", "The isomer shift is against a source in Pt, from the density at the nucleus by a straight line that is fitted to the measured shifts of 12 sites. It misses those by nearly a fifth of their range, so the shift isn't given as a value."]}, "run_times": {"this_property": ["r²SCAN single point with electric field gradients (8 atoms, 2,560 k-points): 87 s on 4 vCPUs (Intel Xeon).", "r²SCAN single point with electric field gradients on a coarser k-mesh as a check (8 atoms, 1,215 k-points): 1.7 min on 4 vCPUs (Intel Xeon).", "r²SCAN single point (8 atoms, 576 k-points): 30 s on 4 vCPUs (AMD EPYC).", "Together these used 15 vCPU-minutes."]}}